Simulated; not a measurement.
{"formula": "CaAg2Ga3", "space_group": "C2/m", "property": "optical response and colour of a metal", "method": {"name": "r²SCAN", "program": "dft", "known_error": "In our tests on 21 metals, its reflectance near 633 nm missed the measured one by 4 percentage points in the median, but by 19 to 28 in copper, TiN and AuAl₂, and in an earlier test by 38 in VN."}, "notes": ["The spectrum is that of independent particles, without local fields or spin–orbit coupling. The free electrons' damping isn't calculated, but taken as 0.1 eV. The transitions between bands are smeared by 0.1 eV, and their lifetimes, which would smooth peaks and dips, are left out.", "A reflectance is a flat surface's at normal incidence, and the colour is that of its mirror reflection in daylight. They and ε are means over polarisations. The film is free-standing and has that mean ε, and the sunlight is AM1.5G. The sphere is far smaller than the wavelength, and a value for a range is a mean over photon energy. The dip is the lowest clear local minimum from 390 to 750 nm, and its place is only rough.", "r²SCAN puts the filled d bands of Ag too high, so any transitions from them begin too low, in a true metal by some tenths of an eV.", "The lowest plasmon is taken as the first energy at which ε₁ rises through zero with an ε₂ under 2, or under 5 if that zero is sharp. The strongest peak of energy loss can lie far higher. Over 8 eV ε₁ often grazes zero, so the plasmon can be many eV wide, and another zero could have counted. Its energy hasn't been tested against measurement."], "structure": {"cell": {"a": 16.785, "b": 4.338, "c": 6.8, "beta": 109.81}, "sites": [["Ca", "4i", 0.115, 0, 0.166], ["Ag", "4i", 0.2375, 0, 0.6682], ["Ag", "4i", 0.4807, 0, 0.1908], ["Ga", "4i", 0.0722, 0, 0.6505], ["Ga", "4i", 0.3073, 0, 0.0861], ["Ga", "4i", 0.3616, 0, 0.4991]], "relaxed_in": "r²SCAN", "starting_structure": "a calculated one from the Alexandria database"}, "values": {"unscreened_plasma_energy_of_free_electrons_eV": 4.66, "least_unscreened_plasma_energy_over_polarisations_eV": 3.9, "polarisation_of_plasmon_and_onset": "in the direction in which the crystal conducts best", "lowest_plasmon_eV": 12.32, "interband_onset_eV": null, "reflectance_percent": {"450 nm": 66, "550 nm": 63, "633 nm": 66, "650 nm": 67}, "permittivity_at_633_nm": {"ε1": -11, "ε2": 21}, "dip_in_reflectance": {"wavelength_nm": 520, "reflectance_percent": 63}, "interband_ε2": {"0.5 eV": 117, "0.75 eV": 75, "1 eV": 53, "1.25 eV": 35, "1.5 eV": 28, "2 eV": 20, "3 eV": 13, "5 eV": 4.0}, "plasmonic_quality_−ε1/ε2_at_633_nm": 0.53, "colour_CIELAB": {"L*": 84, "a*": 2, "b*": -2, "C*": 3}, "sunlight_absorbed_by_an_opaque_piece_percent": 30, "daylight_through_a_10_nm_film_percent": 21, "width_of_hyperbolic_range_eV": 0.0, "absorption_of_a_small_sphere_in_water_um2_per_um3": {"400 to 700 nm": 13, "700 to 1350 nm": 3.6}, "mean_interband_ε2_from_800_to_2500_nm": 57}, "ground_state": {"method": "r²SCAN", "program": "dft", "energy_above_hull_meV_per_atom": 115, "magnetic_order": "none"}, "notes_on_the_results": {"notes": ["The free electrons' plasma energy is 4.66 eV (5.5 along b, 4.4 at 38° from a and 3.9 at 18° from c). The plasmon is given for light polarised in the direction in which the crystal conducts best. With the transitions between bands, the lowest plasmon lies at 12.32 eV, where that polarisation's ε₁ rises through zero and ε₂, with the free electrons' part, is 0.67.", "For light polarised in the direction in which the crystal conducts best, the ε₂ of the transitions between bands is already over 1 at 0.3 eV, the lowest energy that is looked at, so no onset is given. A clear window, in which it stays under 1 just above the plasmon, is looked for only where the plasmon lies under 5 eV.", "At 633 nm, by axis, ε is −16 + 21i at 50° from c, −12 + 20i along b and −5.1 + 21i at 30° from a. Depending on the polarisation, the reflectance runs from 60 to 72%, a contrast of 12 points.", "The absorption of a small sphere of it in water has no strong, clear peak between 0.5 and 5 eV, but rises to 137 μm² per μm³ by 5 eV. The sphere's plasmon needs ε₁ near −3.5 and a small ε₂."]}, "run_times": {"this_property": ["r²SCAN single point with independent-particle optics (12 atoms, 288 k-points, 167 bands, k·p interpolation between the k-points): 37 s on 16 vCPUs (AMD EPYC)."]}}